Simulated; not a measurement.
{"formula": "AgTeO2(NO3)", "space_group": "Pbcn", "property": "surface energy and band edges", "of": {"face": "(1 2 0)", "termination": "half a plane of Ag2O4, with O at 0.23 Å, O at 0.37 Å, Te at 0.53 Å, O at 0.76 Å, N at 1.01 Å, N at 1.13 Å, O at 1.38 Å, Te at 1.61 Å, O at 1.77 Å, O at 1.91 Å, Ag2O4 at 2.17 Å and O at 2.42 Å beneath it as cut"}, "method": {"name": "r²SCAN on a slab, with HSE06 for the band edges that are marked so", "program": "dft", "known_error": "In our tests on ten faces, ionisation energies were on average 0.4 eV off in HSE06 and 0.8 in r²SCAN, and up to 1.1 and 1.7 too low (MgO), and seven faces' affinities 0.3 and 0.4 eV off on average, and up to 0.9 and 1.2; the surface energy is untested."}, "notes": ["The band edges are the crystal's own, and leave out the face's states in the gap.", "The cut leaves half of one plane on each side, and a face that ends in a whole plane can have very different values.", "The cut breaks 8.3 Ag–O (2.33 to 2.52 Å) bonds per nm², for the two new faces together.", "The slab is bare and stoichiometric. A learned potential (PET-OMat) chose its cut and starting positions, from which r²SCAN relaxed it, with its middle held. A reconstruction may have been missed.", "The values leave out spin–orbit coupling.", "The remaining notes are on the crystal's structure and ground state.", "r²SCAN puts Cu's and Ag's filled d levels too high, so such a compound's gap is typically 0.8 to 1.5 eV too narrow, and can close."], "caution": "Some of these results are doubtful; see the notes after them.", "values": {"surface_energy_J_per_m2": 0.24, "ionisation_energy_eV": 6.13, "electron_affinity_eV": 3.67, "ionisation_energy_hse06_eV": 6.98, "electron_affinity_hse06_eV": 3.36, "gap_at_face_eV": 2.32, "empty_surface_states_below_conduction_bottom_eV": 0.14, "tensile_surface_stress_averaged_over_directions_N_per_m": 0.6, "outer_atoms_move_out_from_slab_middle_A": {"O": {"least": -0.38, "greatest": 0.18}, "Ag": -0.22}}, "structure": {"cell": {"a": 5.561, "b": 14.187, "c": 5.316}, "sites": [["Ag", "4c", 0, 0.1168, 0.25], ["N", "4c", 0, 0.7567, 0.25], ["Te", "4c", 0, 0.4381, 0.25], ["O", "4c", 0, 0.846, 0.25], ["O", "8d", 0.144, 0.2864, 0.6113], ["O", "8d", 0.2056, 0.4772, 0.9369]], "relaxed_in": "r²SCAN", "starting_structure": "a measured one from the Crystallography Open Database", "slab": {"atoms": 160, "thickness_A": 21.9, "surface_cell": {"a": 5.32, "b": 18.03, "gamma": 90.0}}}, "ground_state": {"method": "r²SCAN", "program": "dft", "energy_above_hull_meV_per_atom": 15, "magnetic_order": "none"}, "notes_on_the_results": {"notes": ["Relaxing moves O atoms by up to 1.2 Å, so the values are of a face that has rearranged, and may no longer end as it was cut."]}, "run_times": {"this_property": ["The learned potential PET-OMat, first guess at the structure, which DFT may not use (32 atoms): 9 s on 4 vCPUs (Intel Xeon).", "The learned potential PET-OMat, screening and relaxations of candidate slabs, 4 runs: from 5.1 min (at most 128 atoms, 1 face) to 20 min (at most 128 atoms, 12 faces) on 16 vCPUs (AMD EPYC), summing to 42 min.", "r²SCAN relaxation in a fixed cell, 6 runs (cell with vacuum): from 57 s (64 atoms, 8 k-points, 8 steps) to 2.2 min (160 atoms, 4 k-points, 7 steps) on 16 vCPUs (AMD EPYC), summing to 8.1 min.", "r²SCAN single point, 7 runs (cell with vacuum): from 22 s (96 atoms, 3 k-points) to 2.1 min (160 atoms, 8 k-points) on 16 vCPUs (AMD EPYC), summing to 6.2 min.", "r²SCAN single point, 5 runs: from 23 s (32 atoms, 40 k-points) to 35 s (64 atoms, 3 k-points, cell with vacuum) on 4 vCPUs (AMD EPYC), summing to 2.4 min.", "r²SCAN single point with band energies, 3 runs (8 k-points, cell with vacuum): from 81 s (96 atoms, bands at 18 k-points) to 4.1 min (160 atoms, bands at 13 k-points) on 16 vCPUs (AMD EPYC), summing to 7.4 min.", "r²SCAN single point with band energies, 2 runs (32 atoms, bands at 1 k-point): 14 s (18 k-points) and 18 s (24 k-points) on 4 vCPUs (AMD EPYC).", "HSE06 single point with band energies (32 atoms, 24 k-points, bands at 2 k-points): 49 s on 16 vCPUs (AMD EPYC).", "HSE06 single point, 3 runs (3 k-points, cell with vacuum): from 83 s (64 atoms) to 3.2 min (96 atoms) on 16 vCPUs (AMD EPYC), summing to 6.0 min.", "Together these used 19 vCPU-hours.", "These runs were for 3 cuts of its faces together."]}}